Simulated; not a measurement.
{"formula": "Fr3Mn2Br7", "space_group": "I4/mmm", "property": "magnetic ordering temperature, exchange couplings and magnons", "method": {"name": "r²SCAN+U+rVV10 (U = 1.7 eV on Mn) fit to collinear orders' energies, with a classical Monte Carlo", "program": "The DFT code and UppASD 6.0.2", "known_error": "On oxides and fluorides with a U it was mostly too low, and came within a quarter of the measured ordering temperature for 7 of 9 in our first test but only 1 of 11 in a second, where it gave 0.1 to 2 times the measured one, and it was far too high for a ferromagnetic iodide."}, "notes": ["The couplings are from the energies of collinear orders, with the relaxed crystal held. 12 runs were made, in cells of up to 24 atoms. The k-meshes have 15 to 25 points.", "The Curie–Weiss temperature is much rougher than an ordering temperature, and can have the wrong sign where couplings compete.", "A coupling's neighbours are the number of such pairs that an atom of its first site has, on average.", "With the same couplings, quantum spins S would have mean-field and Curie–Weiss temperatures (S + 1)/S times as large as these classical ones.", "With a U the couplings and magnons may still be too strong. Classical spins order too low, which can hide that in the temperature.", "The values leave out spin–orbit coupling.", "The remaining notes are on the crystal's structure and ground state.", "Nearly all the compounds of Fr from which the hull is built are copies of like elements' compounds, so a missing competing phase is likelier than usual.", "In our tests on five chlorides and bromides, the gap in r²SCAN with a U was up to 1.5 eV too narrow.", "r²SCAN+U+rVV10 can choose the wrong magnetic order, or give one to a crystal that really has none."], "caution": "Some of these results are doubtful; see the notes after them.", "structure": {"cell": {"a": 5.416, "c": 28.602}, "sites": [["Fr", "2a", 0, 0, 0], ["Fr", "4e", 0, 0, 0.1826], ["Mn", "4e", 0, 0, 0.4042], ["Br", "2b", 0, 0, 0.5], ["Br", "4e", 0, 0, 0.3113], ["Br", "8g", 0, 0.5, 0.0932]], "relaxed_in": "r²SCAN+U+rVV10 (U = 1.7 eV on Mn)", "starting_structure": "a guess, made by putting other elements into another crystal's structure, with its cell estimated from like compounds, by learned potentials and a fit to DFT's volumes"}, "values": {"neel_temperature_K": 39, "mean_field_temperature_K": 79, "curie_weiss_temperature_K": -107, "model_keeps_the_order": true, "magnon_bandwidth_meV": 8.0, "fastest_magnon_speed_km_per_s": 4.4, "mean_spins_with_what_they_induce_μB": {"Mn": 5.0}, "chief_couplings": [{"pair": "Mn–Mn", "distance_Å": 5.42, "neighbours": 4, "spins": "opposed", "J_meV": -5.1}, {"pair": "Mn–Mn", "distance_Å": 5.48, "neighbours": 1, "spins": "opposed", "J_meV": -3.62}, {"pair": "Mn–Mn", "distance_Å": 7.66, "neighbours": 4, "spins": "parallel", "J_meV": -0.38}, {"pair": "Mn–Mn", "distance_Å": 7.71, "neighbours": 4, "spins": "parallel", "J_meV": -0.54}]}, "ground_state": {"method": "r²SCAN+U+rVV10", "program": "dft", "energy_above_hull_meV_per_atom": 20, "magnetic_order": "antiferromagnetic"}, "notes_on_the_results": {"notes": ["They are fitted to E = −Σ J e·e over pairs of unit vectors, so a positive J favours parallel spins. There are 5 couplings, out to 9.6 Å, which take in those of longer bonds. Of the couplings, 1 is too small to tell from none, and taken as none. The fit misses the energies by 0.07 meV per spin, where those energies span 24 meV per spin.", "All of one atom's couplings add up to: Mn +20.4 meV. In such a sum each counts as positive where it favours this order. In the model, parallel spins lie 24 meV per spin above this order, with the structure held.", "In the model this order is stable against every small turn, so no spiral, canting or other order lies lower.", "In one direction its order has next to no stiffness, since its layers or chains are hardly coupled or since couplings cancel, and a lone layer or chain of such spins never quite orders. So the Monte Carlo's figure is only an estimate: the temperature at which the order spreads across the finite sample that was simulated, or across one of its layers. Whether and where the real crystal orders would depend on its anisotropy and on quantum fluctuations, which are left out.", "The magnons are from linear spin-wave theory without anisotropy. The long waves' speed in the slowest direction couldn't be settled."]}, "run_times": {"this_property": ["r²SCAN+U+rVV10 single point, 10 runs (24 atoms, spin-polarised): from 21 s to 1.7 min (both of those: 15 k-points) on 16 vCPUs, summing to 9.4 min.", "r²SCAN+U+rVV10 single point, 2 runs (12 atoms, 25 k-points, spin-polarised): 76 s to 1.8 min each on 4 vCPUs (Intel Xeon).", "UppASD, classical Heisenberg Monte Carlo temperature scan with the model's ground state and spin waves (4 spins and 26 couplings per cell, supercells of some thousands of spins): 31 s on 16 vCPUs (AMD EPYC).", "Together these used 2.9 vCPU-hours."]}}